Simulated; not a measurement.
{"formula": "Ga3AlAs4", "space_group": "P-43m", "property": "a dopant's or impurity's charge states, levels and formation energy", "of": {"defect": "La on Ga's site"}, "series": ["Guests on Ga's site in Ga3AlAs4 (P-43m)", "La on Ga's site in different crystals"], "results": {"r²SCAN": {"method": {"name": "r²SCAN supercell at one k-point, searched from several starting structures in PBEsol, corrected for its size, and set against HSE06's band edges, with the energies of the states that are stable or nearly so from a larger supercell of 96 atoms at four k-points", "program": "VASP 6.6.1 for the supercells and the alignment of the band edges, and our DFT code for the host's permittivities, gap in HSE06 and competing phases, with our own scripts for the search, the relaxations and the size correction", "known_error": "As it's run here, against 16 measured levels of s and p elements on a site (12 in Si or Ge), this method was 0.09 eV off on average, or 7% of the gap (34% at worst), where guessing mid-gap is 31% off. That passed our mark. It gave no value for 2 more. The tests of the method as it's run here weren't blind: the calculation, and our rules for which values count, were refined after results on those cases had been seen, though nothing was fitted to them. Formation energies were checked only for 8 interstitial 3d metals in Si, and were 0.43 eV (16%) from measured ones on average, and mostly too low.", "formation_energies": "They are VASP's, all raised by 0.02 eV, which is our DFT code's difference from it on single points at a charge of 0, each with its own elements. That is because VASP's PAW files here are lighter."}, "values": {"host_band_gap_in_HSE06_eV": 1.67, "stable_charges": [0], "transition_levels": [], "formation_energy_with_fermi_level_at_valence_band_top_eV": {"+2": 3.33, "+1": 2.87, "0": 2.81, "-1": 5.12, "-2": 6.84}, "formation_energy_with_fermi_level_in_mid_gap_eV": 2.81, "growth_for_these_energies": {"favours_the_defect": "most", "chemical_potentials_from_elements_at_0_K_eV": {"La": -2.77, "Ga": -0.02}, "in_equilibrium_with": ["solid GaAs from the Materials Project", "solid LaAs from the Materials Project"]}}, "bader_charges": {"method": "Bader's partition of r²SCAN's density in our DFT code, on VASP's structures and spins, in units of e. They are usually much smaller than formal charges.", "by_the_cell's_charge": {"0": {"guest": 1.65, "atom_that_it_replaces": 0.77, "nearest_neighbours": [{"element": "As", "count": 4, "mean_charge": -1.33, "in_the_perfect_crystal": -1.1}]}}}, "second_code": {"method": "Our DFT code repeated the stable states in r²SCAN as single points on VASP's structures and spins, with its own PAW files and its own energies of the elements. It then searched each for a lower electronic state, with the spin free and the atoms held. The structures, the band edges, any change in a larger supercell and any hydrogen-like estimate are taken from the first calculation, so those aren't checked.", "formation_energy_from_the_elements_in_mid_gap": {"VASP_eV": 0.05, "dft_eV": 0.07}, "search_by_charge": {"0": "It found no state more than 0.05 eV lower."}}}, "HSE06": {"method": {"name": "HSE06 supercell at one k-point, with the atoms relaxed from where r²SCAN left them after a search in PBEsol, and corrected for its size, with r²SCAN's changes of energy in a larger supercell of 96 atoms at four k-points", "program": "Our DFT code, after the semilocal runs in VASP 6.6.1, with our own scripts for the search, the relaxations and the size correction", "known_error": "As it's run here, against 18 measured levels of s and p elements on a site (13 in Si or Ge), this method was 0.08 eV off on average, or 9% of the gap (36% at worst), and mostly too high, where guessing mid-gap is 32% off. That passed our mark. The tests of the method as it's run here weren't blind: the calculation, and our rules for which values count, were refined after results on those cases had been seen, though nothing was fitted to them."}, "values": {"host_band_gap_eV": 1.67, "stable_charges": [0], "transition_levels": []}}, "DD-RSH-CAM": {"method": {"name": "DD-RSH-CAM supercell at one k-point, with the atoms relaxed from where r²SCAN left them after a search in PBEsol, and corrected for its size, with r²SCAN's changes of energy in a larger supercell of 96 atoms at four k-points", "program": "Our DFT code, after the semilocal runs in VASP 6.6.1, with our own scripts for the search, the relaxations and the size correction", "known_error": "As it's run here, against 16 measured levels of s and p elements on a site (13 in Si or Ge), this method was 0.10 eV off on average, or 10% of the gap (42% at worst), and mostly too high, where guessing mid-gap is 31% off. That passed our mark. It gave no value for 2 more. The tests of the method as it's run here weren't blind: the calculation, and our rules for which values count, were refined after results on those cases had been seen, though nothing was fitted to them."}, "values": {"host_band_gap_eV": 1.89, "stable_charges": [0], "transition_levels": []}}}, "agreement": "The functionals r²SCAN, HSE06 and DD-RSH-CAM agree that this defect stays neutral, with no donor or acceptor level. These results aren't independent: the hybrids start from r²SCAN's structures and spins, or from each other's, and try no other charge, and r²SCAN takes HSE06's band edges.", "formation_energy_from_the_elements_in_mid_gap": {"about": "The guest comes from its element at 0 K, and any atom that it replaces returns to its own, so no compound limits their chemical potentials. The Fermi level is in the middle of HSE06's gap, and each method has its own lowest charge there. The elements have r²SCAN's structures and magnetic orders in each method, but for weak moments and moves worth under 0.05 eV, and any change that r²SCAN found in a larger supercell is added in each. Unless it's noted otherwise, the r²SCAN and rev-vdW-DF2 values are VASP's, shifted by our DFT code's difference from it on single points in r²SCAN. The HSE06 value comes from the same code and supercells as its levels, with no dispersion forces. The rev-vdW-DF2 value comes from single points in VASP on r²SCAN's structures and spins, at each charge within 0.5 eV of the lowest in r²SCAN. HSE06's and rev-vdW-DF2's formation energies haven't been checked against measurements. HSE06's value rests on elemental La, and a hybrid is poorly suited to a metal with partly filled d bands.", "r²SCAN": {"program": "VASP, shifted towards our DFT code", "charge": 0, "energy_eV": 0.07}, "HSE06": {"program": "our DFT code", "charge": 0, "energy_eV": 0.16, "by_charge_with_fermi_level_at_valence_band_top_eV": {"0": 0.16}}, "rev-vdW-DF2": {"program": "VASP, shifted towards our DFT code", "charge": 0, "energy_eV": 0.44}, "agreement": {"on_the_sign": "too near zero to tell", "spread_eV": 0.37, "spread_as_percent_of_the_mean_size": 166}}, "explaining_quantities": {"about": "These are for the first supercell, and the charges that came out stable, except those whose energy is only an estimate. Each functional relaxes from the last one's structure, and stops once it's predicted to gain under 8 meV more (16 in r²SCAN, after its first step), so distances may be a few hundredths of an Å off its own minimum, or still the last one's. One k-point can split bonds that should be equal, by as much as 6% for a soft centre in a narrow gap, and so a splitting of that size doesn't show a real distortion. A guest's move off its site may be false too. Orbitals are Kohn–Sham ones at the supercell's one k-point, which misses the band edges, and count from that functional's own valence-band top with no correction for the cell's charge, so they aren't transition levels. The nearest atoms needn't all be bonded.", "host_band_edges_on_r²SCAN's_structure_with_the_mean_potentials_aligned": {"r²SCAN": {"valence_band_top_eV": 0.0, "conduction_band_bottom_eV": 1.28}, "HSE06": {"valence_band_top_eV": -0.18, "conduction_band_bottom_eV": 1.49}}, "host_static_permittivity_in_r²SCAN_principal_values": [12.6, 12.6, 12.6], "r²SCAN": {"moments_and_shares": "within VASP's atomic spheres", "nearest_atoms_of_the_replaced_atom_Å": {"As": [2.46, 2.46, 2.46, 2.46]}, "by_charge": {"0": {"nearest_atoms_Å": {"As": [2.83, 2.83, 2.84, 2.94]}, "guest_off_its_site_Å": 0.4, "largest_move_of_a_host_atom_Å": 0.55, "the_cell's_moment_μB": 0, "highest_filled_orbital": {"eV": -0.25, "percent_on_the_guest": 13}, "lowest_empty_orbital": {"eV": 1.87, "percent_on_the_guest": 12}}}}, "HSE06": {"moments_and_shares": "Hirshfeld's and Voronoi's, in our DFT code", "nearest_atoms_of_the_replaced_atom_Å": {"As": [2.46, 2.46, 2.46, 2.46]}, "by_charge": {"0": {"nearest_atoms_Å": {"As": [2.82, 2.82, 2.83, 2.9]}, "guest_off_its_site_Å": 0.34, "largest_move_of_a_host_atom_Å": 0.51, "the_cell's_moment_μB": 0, "highest_filled_orbital": {"eV": -0.34, "percent_on_the_guest": 8}, "lowest_empty_orbital": {"eV": 2.23, "percent_on_the_guest": 7}}}}, "DD-RSH-CAM": {"moments_and_shares": "Hirshfeld's and Voronoi's, in our DFT code", "nearest_atoms_of_the_replaced_atom_Å": {"As": [2.46, 2.46, 2.46, 2.46]}, "by_charge": {"0": {"nearest_atoms_Å": {"As": [2.82, 2.82, 2.83, 2.9]}, "guest_off_its_site_Å": 0.36, "largest_move_of_a_host_atom_Å": 0.52, "the_cell's_moment_μB": 0, "highest_filled_orbital": {"eV": -0.31, "percent_on_the_guest": 9}, "lowest_empty_orbital": {"eV": 2.27, "percent_on_the_guest": 7}}}}}, "structure": {"host": {"relaxed_in": "r²SCAN", "relaxed_by": "our DFT code", "cell": {"a": 5.671}, "sites": [["Ga", "3c", 0, 0.5, 0.5], ["Al", "1a", 0, 0, 0], ["As", "4e", 0.2498, 0.2498, 0.2498]], "starting_structure": "an ordered model of a disordered alloy, made by putting other elements into a structure from the Materials Project or the Crystallography Open Database and relaxing it with the learned potential PET-OMat"}, "defect_in_r²SCAN": {"supercell_vectors_Å": [[-5.671, -5.671, 5.671], [-5.671, 5.671, 5.671], [-5.671, 0.0, -11.342]], "the_16_nearest_atoms_from_the_guest_by_charge_Å": {"0": [["As", -1.54, 1.37, -1.94], ["As", 1.91, 1.4, 1.56], ["As", -1.43, -2.0, 1.42], ["As", 1.62, -1.83, -1.64], ["Ga", -2.75, 2.59, -0.21], ["Al", 0.2, 2.61, 2.75], ["Ga", -2.74, -0.38, 2.68], ["Ga", 3.09, 2.6, -0.17], ["Al", 0.15, 2.6, -3.11], ["Ga", 3.09, -0.35, 2.75], ["Ga", -2.76, -0.35, -3.12], ["Al", 0.16, -3.24, 2.73], ["Ga", -2.74, -3.25, -0.18], ["Ga", 3.01, -0.36, -2.99], ["As", -1.24, 3.91, 1.23], ["As", -1.25, 1.08, 4.02]]}}}, "notes": {"on all the methods": ["Charges from +2 to −4 were calculated, in a supercell of 48 atoms whose images lie 9.8 Å apart. There, at one mean-value k-point, away from Γ, VASP relaxed 60 defect structures with PBEsol, and then, with r²SCAN, the best at each charge that the defect held. A relaxation stops, often at its first step in the second functional, once it is predicted to gain under 4 meV more in the first or 8 meV in the second (16 after its first step), and that gain is counted. One that runs out of steps may have up to 50 meV left. The size correction (after Kumagai and Oba) uses a static permittivity of 12.6. Of the structures in PBEsol, 16 began from random distortions, at charges of +1 and 0. Where PBEsol left other forms near the best there, the lowest few were relaxed in r²SCAN too. Last, ten in PBEsol began from the best structure of a nearby charge. That stage, with its finds carried to nearby charges, lowered the first supercell's own state by 0.06 eV at 0. Since the first supercell's size can decide between close structures, four more of them, at charges of +1 and 0, were relaxed in r²SCAN in a larger one too. No clearly lower state came of that.", "An electron that might trap itself beside it wasn't sought.", "Only the nearest neighbours are listed, so longer bonds may be left out.", "Every value leaves out spin–orbit coupling, which in r²SCAN narrows the host's gap by 0.10 eV (8%).", "The host was relaxed with its symmetry kept. On a coarser k-mesh that both codes took, VASP's gap with the supercell's PAW files differs from our DFT code's in HSE06 by −0.017 eV (−1.0%), and in DD-RSH-CAM by −0.084 eV (−4.5%). The conduction-band bottom is set by our DFT code's gap, so depths below it from VASP's cells would change by as much against VASP's own.", "DD-RSH-CAM's share of exact exchange comes from the electronic permittivity in r²SCAN, and wasn't made self-consistent. Fitted to the screening in the random-phase approximation on r²SCAN's bands, its inverse range is 1.20 Å⁻¹.", "The search can still miss a lower structure. In 91 settled defects of a random sample, twelve further random starting structures at each charge that they held lowered the least energy at some Fermi level by over 0.1 eV in 11, in r²SCAN's first supercell. The median of those falls was 0.4 eV (17% of the gap), and the largest 1.9 eV. Counting unstable charges too, 27 of 424 states fell by over 0.1 eV. This record's values include no such further random structures.", "At a charge of 0, the stage with random starts replaced the search's earlier state, for a gain of under 0.5 eV. That earlier state may not have gone on to any larger supercell or hybrid, where it could be the lower. ", "To scale any error here, 0.1 eV is 6% of this crystal's gap in HSE06. The tests and other runs of ours that the methods' notes cite mostly used earlier builds of the programs."], "on r²SCAN": ["Aligned by the mean electrostatic potential, HSE06's valence-band top lies 0.18 eV below r²SCAN's, and its conduction-band bottom 0.21 eV above r²SCAN's, whose gap is 1.28 eV with the supercell's settings. Unless it is said below, a deep level stays put while those edges move, so its depth changes by that edge's shift.", "With r²SCAN, VASP also relaxed the states that are stable or nearly so in a larger supercell, of 96 atoms whose images lie 13.9 Å apart, and corrected them likewise. That changed their energies by −0.02 eV at +1 and −0.03 eV at 0. In that cell they and the perfect crystal were last relaxed with four k-points in place of one, which by itself changed their energies by up to 0.18 eV. The results include those changes, while the structures are the first cell's. Any other charge takes the change of the nearest one that was repeated. Counting from the valence-band top, the first cell alone gave no level in the gap.", "Where one more hole or electron leaves the structure and the other spins much as they were, the number of such carriers that are taken to move with their band edge grows by at most one, and beyond the stable charges it doesn't fall. ", "The defect is neutral at every Fermi level, with no level in the gap. No positive state was found to be stable in the gap (though the crossing (+1/0) lies only 0.05 eV inside the valence band).", "At a charge of 0, it has 4 As at 2.83 to 2.94 Å, where Ga had 4 As at 2.46 Å, and lies 0.4 Å off the site.", "At a charge of +2 it or the atoms near it can rearrange, but the best such structure that was found misses being stable by 0.52 eV where it comes nearest: it has 4 As at 2.79 to 3.01 Å, where Ga had 4 As at 2.46 Å, and lies 0.8 Å off the site, and 2 As atoms have moved 0.7 Å away from the defect's site.", "These energies put the crystal 3 meV per atom above its competing phases of other formulas, which is within the functional's error, so it is taken as level with them, which narrows the chemical potentials' range or fixes them.", "Where La has a partly filled d or f shell, its levels are less sure, since r²SCAN misplaces such a shell.", "With the Fermi level at the valence-band top, the formation energy is 9.37 eV at a charge of −3 and 12.89 eV at −4. By these runs those charges are never stable, and in a larger cell the defect may not keep them.", "The supercell's shape and volume were held, and the strain around this La reaches its images, so the formation energies may be too high or too low.", "At a charge of −1, where it isn't stable, the last carriers may be the band's own, which only so small a cell holds near the defect.", "The chemical potentials rest on energies at 0 K in r²SCAN, by our DFT code, of the elements, the host and any competing phases, each relaxed within its symmetry and searched for lower magnetic states in small cells. Those phases were picked from lists of known and predicted crystals by earlier calculations and learned potentials' estimates, so one may have been missed. Unmeasured cells that seem to be only the host with a little of the guest weren't counted.", "The formation energy depends only on the difference between the two chemical potentials, and other pairs may give the same."], "on HSE06": ["Our DFT code then relaxed the perfect cell and seven of the defect's structures in HSE06, on the same lattice. The perfect cell's atoms hardly moved. The valence-band top and the gap of 1.67 eV are HSE06's by our DFT code for the crystal's own cell, whose atoms were relaxed likewise, but on a k-mesh and with its symmetry kept. That hardly changed the gap.", "At each structure's end our DFT code searched for a lower electronic state, with the net spin free. The atoms were held in that search, so it can miss a state that is lower only once they have moved. For the states that count it found none more than 0.03 eV lower.", "With r²SCAN, VASP also relaxed the states that are stable or nearly so in a larger supercell, of 96 atoms whose images lie 13.9 Å apart, and corrected them likewise. That changed their energies by −0.02 eV at +1 and −0.03 eV at 0. In that cell they and the perfect crystal were last relaxed with four k-points in place of one, which by itself changed their energies by up to 0.18 eV. HSE06 wasn't run in that cell, and its energies at those charges are given the same changes. Any other charge takes the change of the nearest one that was repeated.", "The defect is neutral at every Fermi level, with no level found in the gap. No positive state was found to be stable in the gap (though the crossing (+1/0) lies only 0.15 eV inside the valence band). No negative state was found to be stable in the gap (though the crossing (0/−1) lies only 0.48 eV inside the conduction band).", "Counting from the valence-band top, the study from r²SCAN's energies, in the same gap, has no level in the gap.", "At a charge of 0, it has 4 As at 2.82 to 2.90 Å, where Ga had 4 As at 2.46 Å, and lies 0.3 Å off the site.", "At a charge of +2 it can rearrange, but the best such structure that was found misses being stable by 0.53 eV where it comes nearest: it has 4 As at 2.79 to 2.98 Å, where Ga had 4 As at 2.46 Å, and lies 0.8 Å off the site, and 2 As atoms have moved 0.7 Å away from the defect's site.", "The defect's own relaxation in HSE06 gained 0.02 eV at +2, 0.01 eV at +1, 0.01 eV at 0, 0.03 eV at −1, 0.01 eV at −2, 0.01 eV at −3 and 0.01 eV at −4.", "Where La has a partly filled d or f shell, its levels are less sure, since its starting structures and spins come from semilocal functionals, and a hybrid too can misplace such a shell."], "on DD-RSH-CAM": ["Our DFT code then relaxed the perfect cell and eight of the defect's structures in DD-RSH-CAM, on the same lattice. The perfect cell's atoms moved by up to 0.01 Å, which gained 0.01 eV, and the defect's structures were given the same moves beforehand. The valence-band top and the gap of 1.89 eV are DD-RSH-CAM's by our DFT code for the crystal's own cell, whose atoms were relaxed likewise, but on a k-mesh and with its symmetry kept. That widened the gap by 0.01 eV. DD-RSH-CAM's share of exact exchange falls from 100% at short range to 9% at long range, which is the inverse of the crystal's electronic permittivity, and is half way between at 0.4 Å.", "At each structure's end our DFT code searched for a lower electronic state, with the net spin free. The atoms were held in that search, so it can miss a state that is lower only once they have moved. For the states that count it found none more than 0.03 eV lower.", "With r²SCAN, VASP also relaxed the states that are stable or nearly so in a larger supercell, of 96 atoms whose images lie 13.9 Å apart, and corrected them likewise. That changed their energies by −0.02 eV at +1 and −0.03 eV at 0. In that cell they and the perfect crystal were last relaxed with four k-points in place of one, which by itself changed their energies by up to 0.18 eV. DD-RSH-CAM wasn't run in that cell, and its energies at those charges are given the same changes. Any other charge takes the change of the nearest one that was repeated.", "The defect is neutral at every Fermi level, with no level found in the gap. No positive state was found to be stable in the gap (though the crossing (+1/0) lies only 0.05 eV inside the valence band). No negative state was found to be stable in the gap (though the crossing (0/−1) lies only 0.21 eV inside the conduction band).", "Counting from the valence-band top, the study from r²SCAN's energies, in HSE06's gap of 1.7 eV, has no level in the gap.", "At a charge of 0, it has 4 As at 2.82 to 2.90 Å, where Ga had 4 As at 2.46 Å, and lies 0.4 Å off the site.", "At a charge of +2 it can rearrange, but the best such structure that was found misses being stable by 0.33 eV where it comes nearest: it has 4 As at 2.79 to 2.98 Å, where Ga had 4 As at 2.46 Å, and lies 0.9 Å off the site, and 2 As atoms have moved 0.7 Å away from the defect's site.", "The defect's own relaxation in DD-RSH-CAM gained 0.03 eV at +2, 0.01 eV at +1, 0.02 eV at 0, 0.04 eV at −1, 0.02 eV at −2, 0.02 eV at −3 and 0.03 eV at −4.", "Where La has a partly filled d or f shell, its levels are less sure, since its starting structures and spins come from semilocal functionals, and a hybrid too can misplace such a shell."]}, "run_times": ["HSE06 single point, with a search for lower states, in our DFT code (48 atoms): 113 s on 8 vCPUs (AMD EPYC).", "HSE06 relaxation, with a search for lower states, in our DFT code, 8 runs (48 atoms): 70 to 443 s each on 8 vCPUs (AMD EPYC).", "HSE06 band edges of the host in our DFT code (8 atoms): 5 s on 16 vCPUs (AMD EPYC).", "HSE06 relaxation of the host's own cell in our DFT code (8 atoms): 14 s on 8 vCPUs (AMD EPYC).", "HSE06 band edges of the host in our DFT code (8 atoms): 12 s on 8 vCPUs (AMD EPYC).", "DD-RSH-CAM single point, with a search for lower states, in our DFT code (48 atoms): 141 s on 8 vCPUs (AMD EPYC).", "DD-RSH-CAM relaxation, with a search for lower states, in our DFT code, 9 runs (48 atoms): 105 to 661 s each on 8 vCPUs (AMD EPYC, Intel Xeon).", "DD-RSH-CAM band edges of the host in our DFT code (8 atoms): 8 s on 16 vCPUs (AMD EPYC).", "DD-RSH-CAM relaxation of the host's own cell in our DFT code (8 atoms): 29 s on 8 vCPUs (Intel Xeon).", "DD-RSH-CAM band edges of the host in our DFT code (8 atoms): 76 s on 8 vCPUs (Intel Xeon).", "HSE06 single point of a reference in our DFT code, 2 runs (4 atoms): 23 to 62 s each on 8 vCPUs (AMD EPYC).", "r²SCAN single point, with a search for lower states, in our DFT code, 2 runs (48 atoms): 27 to 46 s each on 8 vCPUs (AMD EPYC, Intel Xeon).", "r²SCAN single point of a reference in our DFT code, 2 runs (4 atoms): 4 to 6 s each on 8 vCPUs (AMD EPYC)."]}